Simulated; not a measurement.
{"formula": "NaC3O3N3H3Cl", "space_group": "P6_3/mmc", "property": "effective masses", "method": {"name": "r²SCAN without spin–orbit coupling or phonons, as the bare bands' conductivity masses, averaged over each edge's carriers at 300 K", "program": "The DFT code and BoltzTraP2 26.3.1", "known_error": "We have no test on bands as narrow as its holes', whose masses depend strongly on the functional, and whose real carriers often hop as small polarons, while in our tests the electrons' masses of 12 semiconductors were 8% off HSE06's."}, "notes": ["A carrier's mass is the harmonic mean over directions.", "The distance to the next band is the least at one k-point, among the states within 0.1 eV of the edge.", "Values are capped at 50 mₑ. A heavier mass is only rough, and the interpolation's noise can make it far too light.", "The remaining notes are on the crystal's structure and ground state.", "The gap in r²SCAN is typically 20 to 30% too narrow, by our tests."], "structure": {"cell": {"a": 7.673, "c": 6.352}, "sites": [["Na", "2a", 0, 0, 0], ["C", "6h", 0.7718, 0.5436, 0.25], ["O", "6h", 0.8641, 0.7282, 0.25], ["N", "6h", 0.5663, 0.1326, 0.25], ["H", "6h", 0.4883, 0.9766, 0.25], ["Cl", "2c", "1/3", "2/3", 0.25]], "relaxed_in": "r²SCAN", "starting_structure": "a measured one from the Crystallography Open Database"}, "values": {"electron_mass_mₑ": 2.7, "electron_masses_by_direction_mₑ": {"in the ab plane": 2.3, "along c": 4.3}, "electron_density_of_states_mass_mₑ": 3.9, "effective_density_of_conduction_states_at_300_K_per_cm3": 1.9e+20, "conduction_bottom_at": "K", "distance_to_the_next_conduction_band_eV": 0.17, "hole_mass_mₑ": 3.1, "hole_masses_by_direction_mₑ": {"in the ab plane": "over 50", "along c": 1.1}, "hole_density_of_states_mass_mₑ": 9.2, "effective_density_of_valence_states_at_300_K_per_cm3": 7e+20, "valence_top_at": "Γ", "distance_to_the_next_valence_band_eV": 0.0}, "ground_state": {"method": "r²SCAN", "program": "dft", "energy_above_hull_meV_per_atom": 0, "magnetic_order": "none"}, "notes_on_the_results": {"notes": ["Holes, whose edge lies at Γ: 79 mₑ in the ab plane and 1.05 along c, with a harmonic mean of 3.06. Their density-of-states mass, with all bands and valleys, is 9.17 mₑ. At the edge's own wavevector, the next band lies 0.10 eV lower. Among the states within 0.1 eV of the edge, that vertical distance falls to zero."]}, "run_times": {"this_property": ["r²SCAN single point with band energies, 5 runs (28 atoms, 36 k-points): from 9 s (bands at 28 k-points) to 18 s (bands at 320 k-points) on 16 vCPUs (AMD EPYC), summing to 76 s.", "BoltzTraP2, band interpolation and Boltzmann transport (28 atoms, 12 bands, 251 irreducible k-points): 6 s on 4 vCPUs (AMD EPYC).", "Together these used 21 vCPU-minutes."]}}